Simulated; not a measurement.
{"formula": "Rh5Pt7", "space_group": "P-1", "property": "orbital make-up of the electronic states", "method": {"name": "r²SCAN, with Löwdin's projections of the states", "program": "our DFT code", "known_error": "In our tests on 61 crystals, our DFT code and VASP agreed within 0.05 eV on a centre and 1 point on a share nine times in ten, but another choice of orbitals often changes a share by 10 to 60% of itself, and typically moves a centre by 0.1 eV, or by 0.3 for an early metal's d and 0.7 for a metal's p."}, "notes": ["Our DFT code projects the states on free atoms' orbitals, made orthogonal by Löwdin's method, and our own script averages over energy, so counts and shares are approximate.", "A shell's centre is the mean energy of the middle 80% of its filled states, over all its element's atoms, and its marks are the means around their 10% and 90% points. Its count includes its share of the bonds, so a formally empty shell has one too.", "Energies are from the Fermi level, and states are counted down to −12 eV. A shell may have gaps between its marks, so its centre is a mean and needn't be a level. Weight in a distant band can pull a mark far out, and the centre too.", "Densities of states are of both spins, and are converged to about 5%, except beside narrow peaks and in dips. Those at the Fermi level are averaged over about 0.1 eV, so beside a steep edge they take in its tail.", "The rest of the states lies in shells that aren't named, such as most elements' outer s, or in no orbital, as between the atoms. Most metals' empty p shells aren't projected on, so their neighbours' counts and shares take in part of that weight.", "These states are calculated without spin–orbit coupling, which would split Pt 5d.", "The remaining notes are on the crystal's structure and ground state.", "The magnetic orders were compared without spin–orbit coupling, which is strong on Rh, and can change which is lowest.", "r²SCAN can give a metal moments that are too large, or that the real one lacks, and can choose the wrong order."], "structure": {"cell": {"a": 4.763, "b": 4.766, "c": 9.128, "alpha": 79.87, "beta": 84.93, "gamma": 60.03}, "sites": [["Rh", "1a", 0, 0, 0], ["Rh", "2i", 0.3349, 0.0822, 0.7472], ["Rh", "2i", 0.334, 0.8361, 0.5005], ["Pt", "1g", 0, 0.5, 0.5], ["Pt", "2i", 0.0003, 0.2462, 0.2512], ["Pt", "2i", 0.333, 0.5836, 0.2525], ["Pt", "2i", 0.3356, 0.3306, 0.9995]], "relaxed_in": "r²SCAN", "starting_structure": "a calculated one from the Alexandria database"}, "values": {"filled_shells": {"Rh 4d": {"electrons_per_atom": 8.2, "centre_eV": -2.8, "lower_mark_eV": -5.7, "upper_mark_eV": -0.5}, "Pt 5d": {"electrons_per_atom": 8.9, "centre_eV": -3.65, "lower_mark_eV": -6.1, "upper_mark_eV": -0.8}}, "states_at_the_fermi_level_per_eV_per_atom": 1.46, "mean_states_per_eV_per_atom_in_ranges_from_the_fermi_level": {"−1.5 to 0 eV": 1.29, "−0.3 to 0 eV": 1.55, "0 to 0.3 eV": 1.23, "0 to 1.5 eV": 0.78}, "shares_at_the_fermi_level_percent": {"Rh 4d": 51, "Pt 5d": 45, "the rest": 4}, "states_at_the_fermi_level_per_eV_per_atom_of_its_element": {"Rh 4d": 1.77, "Pt 5d": 1.13}}, "ground_state": {"method": "r²SCAN", "program": "our DFT code", "energy_above_hull_meV_per_atom": 6, "magnetic_order": "ferromagnetic"}, "notes_on_the_results": {"notes": ["Within 1.5 eV of the Fermi level the density of states, per eV and atom and averaged over about 0.1 eV, is highest (1.56) at −0.15 eV. Within 1.5 eV of the Fermi level it is lowest (0.25) at +1.45 eV."]}, "run_times": {"this_property": ["Our DFT code, r²SCAN single point with density of states (12 atoms, 324 k-points, 2,048-point k-mesh for the density of states, spin-polarised): 2.4 min on 16 vCPUs (AMD EPYC)."]}}